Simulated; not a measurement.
{"material": "amorphous SiO₂/largely crystalline HfO₂ with an oxide layer of 50% Lu and 50% Nd", "family": "dipole layers between amorphous silica and largely crystalline hafnia", "design": {"dopant": "Lu", "codopant": "Nd", "share": 50}, "added_cations_1e14_per_cm2": {"Lu": 3.63, "Nd": 3.63}, "method": "Learned potentials made this structure. NEP89 quenched the two films, and PET-MAD relaxed them, and then, with every mass set to 25 u, melted the middle of the stack at 5000 K, held it at 3200 K for 4.5 ps, cooled it to 1400 K in 9 ps and then to 100 K, and relaxed it. r²SCAN in our DFT code at 500 eV (PAW, Γ point, dipole correction) then relaxed it for up to 12 steps, towards 0.12 eV/Å. Atoms tagged 0 stayed where the potentials put them, and those tagged 2 moved as one body. The undoped stacks' and crystalline oxides' values were calculated beforehand in our DFT code, with the same PAW files. A threshold shift is the vacuum step of a blank, which is the same stack with a layer of HfO₂, less this stack's. The learned potential is poor for open 4f shells, so it melted La in place of Nd, and only the DFT relaxation tells the two apart. There Nd is trivalent, with its 4f electrons held in the core, so their levels are left out of the gap.", "check_against_measurements": "This method missed its check: for six elements, differences between mean shifts were 0.32 V off, where 0.25 was allowed and predicting no change gives 0.44. That supports a large change's direction, and not its size. The other quantities are unchecked. No measured shift was compared for Lu. No measured shift was compared for Nd.", "limits": "There is no silicon channel, gate metal or fixed charge, and the layer was put at the interface by hand. The potentials have no explicit long-range electrostatics. PET-MAD's energies favour large dipoles more than r²SCAN's do, so it probably exaggerates differences between layers. The slab's free faces can set its gap. The melt's height is fixed by an assumed volume for each oxide, which the added thickness mostly repeats.", "note": "This is one small glass. Its step scatters from glass to glass by 0.6 to 1.2 V, depending on the layer, so only the mean of many is a prediction. A state's shares are as our DFT code divides it among the atoms, and another division would give other shares.", "caution": "Some of these results are doubtful; see the notes after them.", "zero_of_the_shifts": "The blank only adds HfO₂ to HfO₂, which should shift nothing, yet its vacuum step lies 0.26 ± 0.05 V from that of the stack with no layer, for an unknown cause. So the zero of these shifts is unsure by about that much, and those from the blank were mostly more negative than the measured ones.", "threshold_shift_of_all_cells_V": {"mean": -0.295, "standard_error": 0.064, "cells": 128, "mean_from_the_stack_with_no_layer": -0.03}, "r2SCAN": {"vacuum_step_hafnia_less_silica_eV": -1.52, "slab_gap_eV": 4.06, "highest_filled_state_shares": {"Si": 0.03, "O": 0.93, "Hf": 0.0, "Nd": 0.04, "Lu": 0.0}, "lowest_empty_state_shares": {"Si": 0.01, "O": 0.5, "Hf": 0.33, "Nd": 0.13, "Lu": 0.03}, "threshold_shift_V": 0.047, "largest_force_left_eV_per_angstrom": 0.106, "dopants": {"Lu": {"effective_coordination_number": 5.19, "oxygen_bond_angstrom": 2.208, "share_of_its_oxygens_on_Si": 0.43, "share_of_its_oxygens_on_Hf": 0.67}, "Nd": {"effective_coordination_number": 5.26, "oxygen_bond_angstrom": 2.38, "share_of_its_oxygens_on_Si": 0.42, "share_of_its_oxygens_on_Hf": 0.68}}, "Si_O_Si_bridges": 40, "oxygens_on_one_Si": 16, "O_O_bonds": 0}, "structure_from_the_learned_potentials": {"cell_angstrom": [10.5, 10.5, 29.0], "elements": "Si Si O O O O O Si O O Si O O O Si O O O Si O O Si Si O O O O Si O O O O Si O Si O Si O Si O O O O O Si O Si Si Si O O Si Si O O O O O O Si O O O O O Si O Si Si O Si O O O O Hf O Hf Hf Hf O O O O O O Hf Hf Hf O O O Hf Hf Hf O O O O O Hf O O O O Hf Hf O O Hf O Hf O O O Hf Hf O O O Hf Hf O O Hf O Hf Hf O Hf O Hf O O O O O O O O O O O O Nd Nd O O O O O Nd O O Lu O Lu Nd O Lu O O Lu O", "tags": "00011101010000001100100100011011000111101101111110000000010110110001011022212212211211211212211211212222111122221212121212111122212211111111222211111111111111111111", "positions_angstrom": [[7.484, 8.54, 6.146], [7.099, 0.85, 6.134], [1.597, 6.34, 5.804], [5.178, 4.288, 11.702], [5.652, 8.115, 14.854], [8.52, 10.246, 15.115], [4.735, 9.194, 8.812], [1.208, 8.826, 11.236], [6.748, 2.186, 5.268], [8.583, 0.526, 11.541], [2.865, 2.581, 6.271], [6.34, 3.605, 7.379], [8.898, 7.745, 6.193], [1.711, 3.65, 5.834], [1.023, 4.974, 6.445], [5.766, 0.5, 7.034], [5.209, 3.106, 15.254], [6.272, 5.328, 9.717], [5.43, 6.338, 5.909], [4.28, 2.982, 5.631], [2.544, 5.468, 12.86], [6.027, 9.98, 8.285], [9.657, 0.68, 7.965], [9.814, 4.799, 9.821], [5.428, 6.012, 7.525], [2.886, 7.628, 7.76], [1.308, 4.886, 8.047], [4.759, 9.464, 14.756], [8.397, 6.109, 11.551], [9.919, 5.189, 6.253], [6.782, 0.14, 9.561], [1.236, 2.261, 13.063], [6.574, 5.019, 8.161], [10.076, 2.051, 8.759], [5.82, 3.424, 5.838], [1.503, 6.073, 10.353], [6.099, 2.963, 11.131], [9.643, 8.564, 19.404], [8.812, 7.68, 11.676], [6.456, 7.503, 5.48], [6.009, 1.939, 12.325], [7.804, 8.596, 10.801], [7.07, 8.876, 7.694], [10.285, 8.058, 11.058], [4.815, 5.275, 10.421], [3.769, 4.558, 9.434], [8.856, 4.609, 11.141], [8.553, 8.667, 18.223], [8.148, 10.113, 10.281], [3.097, 2.569, 7.87], [2.08, 8.963, 5.674], [1.762, 10.338, 6.505], [2.645, 7.499, 6.156], [8.332, 1.097, 7.154], [2.472, 10.2, 7.948], [7.482, 9.965, 5.334], [10.321, 6.966, 8.204], [2.262, 8.8, 10.014], [4.007, 6.961, 5.466], [0.485, 5.737, 9.145], [1.078, 10.279, 11.867], [2.395, 1.121, 5.75], [9.357, 10.087, 9.161], [5.233, 2.521, 9.793], [0.201, 0.15, 6.834], [9.241, 6.435, 7.083], [7.943, 5.784, 7.774], [3.65, 2.92, 9.37], [3.154, 8.936, 8.682], [2.668, 2.424, 10.534], [2.537, 6.388, 11.55], [5.884, 4.93, 5.182], [5.691, 4.112, 21.802], [5.694, 7.613, 21.795], [8.219, 0.619, 21.996], [10.473, 5.8, 16.953], [8.216, 7.617, 21.993], [4.435, 0.612, 23.379], [6.341, 0.581, 19.404], [9.685, 4.115, 23.391], [2.965, 7.609, 21.986], [9.568, 5.253, 18.814], [6.963, 5.812, 20.069], [0.444, 0.625, 21.798], [8.729, 8.032, 13.237], [1.736, 5.785, 20.153], [4.436, 4.11, 23.385], [7.919, 4.03, 19.308], [1.747, 2.508, 16.565], [5.725, 2.364, 23.759], [9.79, 3.937, 12.282], [0.44, 4.113, 21.808], [9.685, 7.616, 23.38], [5.999, 7.512, 19.716], [0.586, 4.034, 19.644], [3.285, 2.358, 23.814], [1.794, 9.55, 19.985], [0.981, 0.947, 18.087], [0.476, 9.367, 23.742], [2.981, 1.545, 15.15], [1.853, 9.363, 22.275], [0.443, 7.611, 21.797], [2.969, 0.616, 21.989], [3.286, 9.36, 23.8], [6.969, 2.352, 20.116], [9.469, 8.498, 15.004], [2.698, 0.886, 19.234], [9.166, 7.82, 16.932], [8.535, 5.87, 23.813], [9.688, 0.616, 23.382], [5.696, 0.623, 21.8], [1.849, 2.363, 22.288], [9.473, 4.412, 15.792], [5.724, 9.364, 23.747], [4.48, 0.087, 19.332], [7.101, 5.865, 22.284], [10.325, 3.336, 14.205], [8.216, 4.116, 22.005], [3.434, 1.986, 17.669], [3.286, 5.865, 23.81], [2.127, 7.55, 19.355], [7.104, 9.367, 22.283], [8.381, 2.486, 14.374], [3.392, 9.351, 13.908], [4.904, 7.498, 16.665], [6.336, 1.142, 17.469], [4.434, 7.61, 23.374], [1.848, 5.86, 22.287], [8.538, 9.366, 23.811], [4.822, 1.389, 16.205], [0.475, 5.867, 23.759], [7.101, 2.366, 22.29], [1.167, 4.14, 17.706], [3.396, 6.706, 15.851], [6.862, 9.308, 20.251], [4.363, 9.698, 16.366], [9.552, 2.708, 19.481], [4.156, 7.513, 18.846], [7.486, 3.593, 17.504], [1.645, 3.918, 15.097], [8.537, 2.365, 23.818], [5.724, 5.864, 23.751], [0.477, 2.362, 23.761], [2.965, 4.112, 22.002], [6.967, 4.612, 15.494], [0.4, 1.918, 10.81], [4.06, 6.59, 10.969], [1.324, 7.137, 17.712], [6.979, 8.16, 18.102], [1.899, 2.459, 20.172], [0.78, 9.137, 14.755], [8.691, 1.57, 16.665], [8.445, 10.361, 18.293], [7.642, 3.526, 10.875], [2.061, 7.323, 14.444], [2.004, 7.783, 12.244], [1.705, 0.292, 13.929], [3.396, 3.333, 13.471], [0.254, 1.694, 15.481], [10.191, 0.115, 19.707], [0.157, 6.668, 15.122], [6.025, 5.95, 16.889], [7.498, 0.842, 13.401], [5.616, 0.332, 14.492]]}, "structure_after_r2SCAN": {"cell_angstrom": [10.5, 10.5, 29.0], "elements": "Si Si O O O O O Si O O Si O O O Si O O O Si O O Si Si O O O O Si O O O O Si O Si O Si O Si O O O O O Si O Si Si Si O O Si Si O O O O O O Si O O O O O Si O Si Si O Si O O O O Hf O Hf Hf Hf O O O O O O Hf Hf Hf O O O Hf Hf Hf O O O O O Hf O O O O Hf Hf O O Hf O Hf O O O Hf Hf O O O Hf Hf O O Hf O Hf Hf O Hf O Hf O O O O O O O O O O O O Nd Nd O O O O O Nd O O Lu O Lu Nd O Lu O O Lu O", "tags": "00011101010000001100100100011011000111101101111110000000010110110001011022212212211211211212211211212222111122221212121212111122212211111111222211111111111111111111", "positions_angstrom": [[7.484, 8.54, 6.146], [7.099, 0.85, 6.134], [1.597, 6.34, 5.804], [5.169, 4.213, 11.709], [5.74, 7.964, 14.785], [8.57, 10.117, 15.092], [4.735, 9.194, 8.812], [1.2, 8.753, 11.205], [6.748, 2.186, 5.268], [8.639, 0.483, 11.511], [2.865, 2.581, 6.271], [6.34, 3.605, 7.379], [8.898, 7.745, 6.193], [1.711, 3.65, 5.834], [1.023, 4.974, 6.445], [5.766, 0.5, 7.034], [5.288, 2.968, 15.169], [6.254, 5.306, 9.718], [5.43, 6.338, 5.909], [4.28, 2.982, 5.631], [2.574, 5.402, 12.862], [6.027, 9.98, 8.285], [9.657, 0.68, 7.965], [9.802, 4.77, 9.782], [5.428, 6.012, 7.525], [2.886, 7.628, 7.76], [1.308, 4.886, 8.047], [4.842, 9.305, 14.708], [8.423, 6.038, 11.547], [9.919, 5.189, 6.253], [6.798, 0.119, 9.565], [1.31, 2.198, 13.018], [6.574, 5.019, 8.161], [10.076, 2.051, 8.759], [5.82, 3.424, 5.838], [1.494, 6.011, 10.362], [6.095, 2.901, 11.114], [9.75, 8.449, 19.382], [8.834, 7.614, 11.643], [6.456, 7.503, 5.48], [6.06, 1.869, 12.304], [7.814, 8.558, 10.807], [7.07, 8.876, 7.694], [10.284, 7.997, 10.976], [4.81, 5.227, 10.441], [3.745, 4.516, 9.473], [8.865, 4.538, 11.1], [8.675, 8.525, 18.19], [8.166, 10.067, 10.26], [3.097, 2.569, 7.87], [2.08, 8.963, 5.674], [1.762, 10.338, 6.505], [2.645, 7.499, 6.156], [8.332, 1.097, 7.154], [2.472, 10.2, 7.948], [7.482, 9.965, 5.334], [10.321, 6.966, 8.204], [2.281, 8.757, 10.014], [4.007, 6.961, 5.466], [0.474, 5.72, 9.139], [1.064, 10.213, 11.829], [2.395, 1.121, 5.75], [9.364, 10.054, 9.133], [5.206, 2.464, 9.792], [0.201, 0.15, 6.834], [9.241, 6.435, 7.083], [7.943, 5.784, 7.774], [3.628, 2.881, 9.377], [3.154, 8.936, 8.682], [2.63, 2.352, 10.509], [2.534, 6.322, 11.548], [5.884, 4.93, 5.182], [5.879, 3.904, 21.721], [5.881, 7.405, 21.715], [8.406, 0.411, 21.916], [10.624, 5.667, 16.896], [8.403, 7.409, 21.912], [4.622, 0.404, 23.299], [6.519, 0.383, 19.291], [9.872, 3.907, 23.31], [3.152, 7.402, 21.906], [9.741, 5.052, 18.772], [7.15, 5.611, 19.99], [0.632, 0.418, 21.717], [8.826, 7.956, 13.205], [1.93, 5.575, 20.08], [4.624, 3.903, 23.304], [8.106, 3.825, 19.271], [1.856, 2.345, 16.506], [5.912, 2.157, 23.678], [9.8, 3.798, 12.212], [0.628, 3.905, 21.728], [9.872, 7.408, 23.299], [6.16, 7.299, 19.636], [0.77, 3.853, 19.571], [3.473, 2.15, 23.733], [1.956, 9.361, 19.901], [1.108, 0.776, 17.989], [0.664, 9.159, 23.662], [3.075, 1.441, 15.058], [2.04, 9.155, 22.194], [0.63, 7.404, 21.717], [3.156, 0.408, 21.908], [3.473, 9.153, 23.72], [7.15, 2.137, 20.035], [9.567, 8.388, 14.976], [2.855, 0.685, 19.133], [9.307, 7.689, 16.908], [8.722, 5.663, 23.732], [9.876, 0.409, 23.302], [5.883, 0.415, 21.719], [2.036, 2.155, 22.207], [9.541, 4.396, 15.672], [5.912, 9.156, 23.666], [4.646, -0.061, 19.254], [7.288, 5.657, 22.204], [10.392, 3.237, 14.164], [8.404, 3.908, 21.924], [3.552, 1.814, 17.578], [3.474, 5.658, 23.73], [2.305, 7.363, 19.312], [7.291, 9.159, 22.202], [8.438, 2.376, 14.389], [3.45, 9.207, 13.889], [5.042, 7.318, 16.606], [6.456, 1.003, 17.362], [4.621, 7.402, 23.294], [2.036, 5.652, 22.206], [8.725, 9.158, 23.73], [4.93, 1.242, 16.12], [0.662, 5.66, 23.678], [7.288, 2.159, 22.209], [1.305, 3.979, 17.628], [3.512, 6.554, 15.806], [7.0, 9.102, 20.174], [4.463, 9.558, 16.313], [9.739, 2.495, 19.452], [4.31, 7.334, 18.782], [7.721, 3.359, 17.461], [1.711, 3.811, 15.062], [8.724, 2.157, 23.738], [5.912, 5.656, 23.671], [0.664, 2.154, 23.681], [3.152, 3.904, 21.921], [7.105, 4.342, 15.522], [0.409, 1.833, 10.821], [4.064, 6.546, 10.992], [1.464, 6.989, 17.686], [7.106, 8.012, 18.025], [2.068, 2.253, 20.085], [0.848, 9.092, 14.751], [8.817, 1.363, 16.616], [8.55, 10.217, 18.242], [7.624, 3.491, 10.834], [2.178, 7.27, 14.428], [1.973, 7.716, 12.23], [1.779, 0.202, 13.861], [3.416, 3.286, 13.475], [0.328, 1.592, 15.419], [10.334, 0.018, 19.646], [0.291, 6.596, 15.097], [6.158, 5.788, 16.858], [7.546, 0.748, 13.375], [5.68, 0.173, 14.404]]}, "notes_on_the_results": {"known_limit": "Where our DFT code holds a lanthanide's 4f shell in the core, it uses pslibrary's PAW files with an added f projector. That projector was set by agreement with VASP, so a repeat in VASP isn't wholly independent. "}, "run_times": ["melt and quench of 2 cells with the learned potential PET-MAD, 64 runs (164 atoms): 2,451 to 6,297 s each on 4 vCPUs (AMD EPYC, Intel Xeon).", "r²SCAN relaxation in our DFT code, 128 runs (164 atoms): 128 to 1,250 s each on 16 vCPUs (AMD EPYC, Intel Xeon).", "HSE06 single point in our DFT code, 4 runs (164 atoms): 422 to 1,020 s each on 16 vCPUs (AMD EPYC, Intel Xeon)."]}